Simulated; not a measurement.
{"formula": "Ti2Pt2SnSi", "space_group": "Pm", "property": "point defect", "of": {"defect": "Ti vacancy", "site": ["Ti", "1b", 0.627, 0.5, 0.8765]}, "method": {"name": "r²SCAN supercell at one k-point, searched from several starting structures in PBEsol, corrected for its size, and set against HSE06's band edges", "program": "VASP 6.6.1, with our DFT code for the band edges and the permittivity, and pydefect 0.10.1 for the correction"}, "notes": ["The remaining notes are on the crystal's structure and ground state.", "In an intermetallic compound, boride, carbide or silicide of a transition metal, the gap in r²SCAN can be too wide as well as too narrow.", "With spin–orbit coupling a gap in r²SCAN is usually too narrow, so it needn't be nearer the real one than the gap without."], "caution": "Some of these results are doubtful; see the notes after them.", "values": {"host_band_gap_eV": 1.43, "stable_charges": [2, 1, 0, -1, -2, -3, -4], "transition_levels": [{"charges": "+2/+1", "above_valence_band_eV": 0.27, "below_conduction_band_eV": 1.16}, {"charges": "+1/0", "above_valence_band_eV": 0.37, "below_conduction_band_eV": 1.06}, {"charges": "0/-1", "above_valence_band_eV": 0.46, "below_conduction_band_eV": 0.97}, {"charges": "-1/-2", "above_valence_band_eV": 0.53, "below_conduction_band_eV": 0.9}, {"charges": "-2/-3", "above_valence_band_eV": 0.67, "below_conduction_band_eV": 0.77}, {"charges": "-3/-4", "above_valence_band_eV": 0.77, "below_conduction_band_eV": 0.67}], "formation_energy_with_fermi_level_at_valence_band_top_eV": {"+2": 1.87, "+1": 2.15, "0": 2.52, "-1": 2.98, "-2": 3.51, "-3": 4.18, "-4": 4.94}, "formation_energy_with_fermi_level_in_mid_gap_eV": 2.03, "growth_for_these_energies": {"favours_the_defect": "most", "chemical_potentials_from_elements_at_0_K_eV": {"Ti": -1.59}, "in_equilibrium_with": ["the phases into which the crystal would decompose, in its place", "solid TiPtSn from the Materials Project", "solid PtSn from the Materials Project"]}, "opposite_growth": {"chemical_potentials_from_elements_at_0_K_eV": {"Ti": -0.56}, "in_equilibrium_with": ["the phases into which the crystal would decompose, in its place", "solid TiPtSi from the Materials Project", "solid TiPt from the Materials Project", "solid Ti₅Si₃ from the Materials Project"], "adds_to_formation_energy_eV": 1.03}, "unpaired_electrons": {"+2": 0, "+1": 1, "0": null, "-1": null, "-2": 2, "-3": 1, "-4": 0}, "capture_of_a_carrier": {"charge_before": -4, "captures": "hole", "zero_phonon_line_eV": 0.77, "relaxation_energy_eV": 0.03, "mean_phonon_energy_meV": null, "huang_rhys_factor": null, "classical_barrier_to_nonradiative_capture_eV": null, "emission_peak_if_radiative_eV": 0.73, "emission_width_at_300_K_eV": 0.1}}, "structure": {"cell": {"a": 10.441, "b": 4.257, "c": 10.469, "beta": 109.44}, "sites": [["Ti", "1a", 0, 0, 0], ["Ti", "1a", 0.2426, 0, 0.7536], ["Ti", "1a", 0.4903, 0, 0.4848], ["Ti", "1a", 0.751, 0, 0.2467], ["Ti", "1b", 0.1201, 0.5, 0.3632], ["Ti", "1b", 0.3687, 0.5, 0.1199], ["Ti", "1b", 0.627, 0.5, 0.8765], ["Ti", "1b", 0.8658, 0.5, 0.6202], ["Pt", "1a", 0.239, 0, 0.9987], ["Pt", "1a", 0.4962, 0, 0.7466], ["Pt", "1a", 0.7326, 0, 0.4838], ["Pt", "1a", 0.9999, 0, 0.2391], ["Pt", "1b", 0.1178, 0.5, 0.6361], ["Pt", "1b", 0.3673, 0.5, 0.357], ["Pt", "1b", 0.635, 0.5, 0.1321], ["Pt", "1b", 0.882, 0.5, 0.8826], ["Sn", "1a", 0.4977, 0, -0.0001], ["Sn", "1a", 0.7478, 0, 0.7452], ["Sn", "1a", 0.9951, 0, 0.4955], ["Sn", "1b", 0.3669, 0.5, 0.6165], ["Si", "1a", 0.2455, 0, 0.243], ["Si", "1b", 0.1203, 0.5, 0.8757], ["Si", "1b", 0.619, 0.5, 0.3671], ["Si", "1b", 0.875, 0.5, 0.1223]], "relaxed_in": "r²SCAN", "starting_structure": "a calculated one from the Open Quantum Materials Database"}, "ground_state": {"method": "r²SCAN", "program": "our DFT code", "energy_above_hull_meV_per_atom": 27, "magnetic_order": "none"}, "notes_on_the_results": {"notes": ["Charges from +2 to −4 were calculated, in a supercell of 72 atoms whose images lie 10.4 Å apart. There, at one mean-value k-point, away from Γ, VASP relaxed 21 defect structures with PBEsol, and then, with r²SCAN, the best at each charge that the defect held. A relaxation stops, often at its first step in the second functional, once it is predicted to gain under 4 meV more in the first or 8 meV in the second, and that gain is counted. One that runs out of steps may have up to 50 meV left. The size correction (after Kumagai and Oba) uses a static permittivity of 23. Of three sites it is on the one that is lowest at a charge of 0, by 0.45 and 0.58 eV in PBEsol. Its other charges were started only there, and on another site its levels may differ. Of the eight sites that Ti has, only three were calculated.", "Aligned by the mean electrostatic potential, HSE06's valence-band top lies 0.21 eV below r²SCAN's, and its conduction-band bottom 0.22 eV above r²SCAN's, whose gap is 1.00 eV with the supercell's settings. These values leave out spin–orbit coupling, which narrows the ground state's gap by 0.12 eV. Unless it is said below, a deep level stays put while those edges move, so its depth changes by that edge's shift.", "At a charge of 0, with two unpaired electrons, its 4 nearest Pt (at first 2.65 Å away) move about 0.05 Å outwards, its nearest Si (at first 2.98 Å away) moves about 0.05 Å outwards, and its 5 nearest Sn (at first 3.03 to 3.14 Å away) move about 0.05 Å inwards. At a charge of −1, with one unpaired electron and 58% of the atoms' spin on five Ti and one Pt, its 4 nearest Pt (at first 2.65 Å away) move about 0.1 Å outwards, its nearest Si (at first 2.98 Å away) moves by under 0.05 Å on average, and its 5 nearest Sn (at first 3.03 to 3.14 Å away) move about 0.1 Å inwards. At a charge of +1, with one unpaired electron and 51% of the atoms' spin on two Pt and four Ti, its 4 nearest Pt (at first 2.65 Å away) move by under 0.05 Å on average, its nearest Si (at first 2.98 Å away) moves about 0.1 Å outwards, and its 5 nearest Sn (at first 3.03 to 3.14 Å away) move by under 0.05 Å on average. At a charge of +2, its 4 nearest Pt (at first 2.65 Å away) move about 0.05 Å inwards, its nearest Si (at first 2.98 Å away) moves about 0.1 Å outwards, and its 5 nearest Sn (at first 3.03 to 3.14 Å away) move by under 0.05 Å on average. At a charge of −2, with two unpaired electrons, its 4 nearest Pt (at first 2.65 Å away) move about 0.15 Å outwards, its nearest Si (at first 2.98 Å away) moves by under 0.05 Å on average, and its 5 nearest Sn (at first 3.03 to 3.14 Å away) move about 0.1 Å inwards.", "These energies put the crystal 27 meV per atom above its competing phases of other formulas, which is within the functional's error, so it is taken as level with them, which narrows the chemical potentials' range or fixes them.", "At a charge of −4 the defect can capture a hole from the valence-band top, which frees 0.77 eV. The atoms then move, by 1.1 amu^½ Å in mass-weighted distance, and give 0.03 eV to phonons, so the emission peaks at 0.73 eV. They relax too little within the cell for the phonons' energy to be told from noise, but by a classical estimate the band is 0.10 eV wide at half its height at 300 K. As it came, that energy is 23 meV, for a Huang–Rhys factor of 1.5, which is only for information. The two states' parabolas cross 3.8 eV up, which is the classical barrier to capture without light. Any error in HSE06's gap passes into these energies. With so little relaxation the barrier can't be told from noise either. In our tests in GaN, this method's emission peaks were 0.15 to 0.9 eV too low.", "The spin isn't settled, since with no unpaired electrons the charge of 0 lies only about 0.02 eV higher than with two; and with three unpaired electrons the charge of −1 lies only about 0.01 eV higher than with one. That near the valence-band top, and at so high a charge, (+2/+1) may not lie in the gap at all, given the error of the correction for the cell's size.", "With the Fermi level less than 0.20 eV below the conduction-band bottom its energy is below zero, so it would form until it had pushed the Fermi level back.", "The size correction reaches 1.5 eV, so the energy at a charge of −4 is less sure. The charges +1, 0, −1, −2 and −3 are stable by 0.07 eV at most, which is within this method's error, so they may not all be stable. Its structure at a charge of −3 and −4 isn't described here, and may differ by bonds that are broken or made. Each charge's spin was chosen at a k-point that splits degenerate levels, and in PBEsol unless another came close there, so a higher one may be the true one.", "The remaining notes are on the crystal's structure and ground state.", "The ground state's band edges weren't searched for again with spin–orbit coupling, so its gap with that may be too wide."], "on_the_method": {"known_error": "This sort of defect wasn't checked systematically, but donors' levels deeper than 0.1 eV were 0.4 eV from measured ones on average, and anion vacancies' 0.6 eV; formation energies were 0.5 eV off for Schottky and Frenkel pairs, nearly all in halides, and a like calculation of neutral oxygen vacancies was 0.8 eV off."}}, "run_times": {"this_property": ["Our DFT code, r²SCAN single point (24 atoms, 24 k-points): 27 s on 4 vCPUs (AMD EPYC).", "Our DFT code, HSE06 single point with band energies (24 atoms, 48 k-points, bands at 1 k-point): 5.6 min on 32 vCPUs (Intel Xeon).", "Our DFT code, r²SCAN single point with band energies (24 atoms, 48 k-points, bands at 4 k-points): 14 s on 16 vCPUs (AMD EPYC).", "Our DFT code, r²SCAN DFPT Γ-point phonons, permittivity and Born charges with their ground state (24 atoms, 60 k-points, further k-points of its own for the field's response): 6.5 min on 16 vCPUs (AMD EPYC).", "pydefect, finite-size charge corrections, 26 runs: 2 to 5 s each on 4 vCPUs, summing to 56 s.", "Its runs, timed or not, include those on the perfect crystal, and any on an element, but not those behind its hull of competing phases."]}}